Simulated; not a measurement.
{"title": "A matched pair for the selective deposition of Ru: Ru(EtCp)₂, with SiMe₂(NMe₂)₂ as the inhibitor, on W(110) and on SiOCH", "precursor": "Ru(EtCp)₂ [bis(ethylcyclopentadienyl)ruthenium]", "inhibitor": "SiMe₂(NMe₂)₂ [bis(dimethylamino)dimethylsilane]", "co-reactant": "H₂ [hydrogen]", "series": ["Selective deposition: Ru(EtCp)₂ [bis(ethylcyclopentadienyl)ruthenium], after SiMe₂(NMe₂)₂ [bis(dimethylamino)dimethylsilane], on two surfaces. The first is each member in turn, and the second is methylated amorphous SiO₂ (a model of SiOCH), with 2.8 Si–CH₃ and 1.4 OH per nm²", "Selective deposition: Ru(EtCp)₂ [bis(ethylcyclopentadienyl)ruthenium], after each inhibitor, on two surfaces. The first is bare W(110), and the second is methylated amorphous SiO₂ (a model of SiOCH), with 2.8 Si–CH₃ and 1.4 OH per nm²"], "method": "Plane-wave PAW DFT, on periodic slabs. Learned potentials quenched any glass and proposed the poses and paths, and r²SCAN+rVV10 refined the lowest, so it gives the structures, bond lengths and charges. The other functionals' energies are single points on those structures, with hybrids only where the slab has a gap. A lower pose or path may exist, and only a few sorts of first reaction were searched. On a layer those were up to three sorts at what is left of the surface, and one attack on the inhibitor.", "known_errors": "Such calculations failed our test of whether they predict a measured selectivity. A kinetic rule, which we fixed beforehand, turned their energies into a call of growth on one surface, on the other, or with no selectivity. It was right for 22 of 50 published cases (44%), where always saying “no selectivity” is right for 25. Of the 25 selective cases it got 6 and had 3 backwards, and it called 9 of the other 25 selective. Where all the functionals agreed it was right for 19 of 38. On 24 further cases it got 11, as does that same guess. This tests the slabs, the energies and that rule together, and says nothing of any one energy's accuracy. The simpler comparisons of rates that are given here weren't tested themselves, and neither they nor the methods' agreement should be read as a forecast of whether or where a film grows. Each surface is one small, ideal patch, which is taken to stay as it is. A rate is that of the most reactive site that was found, however scarce, so a face with few such sites can seem as reactive as one with many. Steps, grain boundaries, dirt, later reactions, the precursor's decomposition in the gas and the growth of nuclei are left out, so a ratio of first steps' rates isn't a film's selectivity. This method's transition states missed our check against measurements: r²SCAN+rVV10 put 18 of 19, mostly of small molecules on silicon and metals, lower against the gas than experiments do, and was off by 0.38 eV on average (76% of their mean size, or 3.7 decades in a rate at 250 °C), and rev-vdW-DF2 by 0.30 eV (59%). A second check judged r²SCAN+rVV10's mean errors by pass marks that we fixed beforehand. Its measurements are mostly of small molecules, and its desorptions mostly of weakly bound ones, near 200 K. The 55 free-energy barriers to desorption from metals were 22% off, mostly too high, which passes, but is no better than guessing one value for all (rev-vdW-DF2 was 30% off, mostly too low, and misses). Without Au and Ag r²SCAN+rVV10's error is 32%, which would miss. The 31 on bare oxides and graphite were 18% off, which passes (rev-vdW-DF2 was 29% off, and misses). The 20 prefactors of desorption were 1.5 decades off, mostly too high, which only just passes, but is no better than guessing one value for all. The 16 free-energy barriers to a first reaction on metals were 26% off, mostly too low, which misses (rev-vdW-DF2 was 26% off, mostly too low, and misses). The 14 free-energy barriers to a layer's decomposition on metals were 51% off, mostly too high, which misses, and is no better than guessing one value for all (rev-vdW-DF2 was 50% off, and misses). The worst was four times too high, in a perfect layer that left its fragments no free site, and 3 more layers gave no value. The 10 chances that a precursor reacts at a collision were 4.2 decades off, too high in 8, which misses, and is no better than guessing one value for all (rev-vdW-DF2 was 4.0 decades off, too high in 8, and misses). About half of those references are our estimates from the dose that saturates a face, whereas the calculation is for its best site. The 12 chances that H₂ or CH₄ reacts at a collision with a metal were 1.6 decades off, too high in 12, which passes (rev-vdW-DF2 was 1.0 decades off, too high in 10, and passes). The 43 full layers' densities were 27% off, which misses. On metals the outcome was right for 42 of 43 molecules that react on heating, and 18 of 27 that leave whole, which misses. Another 5 of its slowest cases hadn't ended. No rate was checked for a precursor of Mo, Ru or Hf, on a native oxide, or for any precursor on a layer. The SiOCH slab may not be in its lowest form. ", "definitions": "Energies are electronic ones, in eV, with no zero-point term. A binding energy, a top and a reaction energy count from the surface and the molecule apart, and are negative where they lie lower. A reaction's top is its highest saddle, or what stands in for one, and its products may lie higher still. Its barrier is that top above the whole molecule's bound state, as it's given. No barrier was searched between that state and the gas or a path's start, so the desorption barrier is taken as the binding's size. A reaction's values are those of the site where its path was followed, and its product may lie lower at another. A table of the fastest reaction's rates takes each method's own fastest at each temperature. But on a layer each reaction's way in from the gas was followed too, and gives the top where it's the harder step. A layer's loss counts from the intact layer, with any co-reactant apart. It's that of one of the better-held molecules, so a weaker one may go sooner, and the last ones later. A method that has no value for it is given r²SCAN+rVV10's in the fates. Those and the uptakes are a freshly dosed layer's, before any co-reactant. A star marks what is bound to the surface, and ·H a molecule or ligand that has taken up a hydrogen.", "rates": {"about": "Rates are by transition-state theory, from each named method's energies on r²SCAN+rVV10's structures, with a value for each temperature. The spread is the range of the methods' logarithms. rev-vdW-DF2 and optB88-vdW are close kin, so their agreement shows little. Gases are ideal, with their translation, rigid rotation, symmetry number and spin. Calculated vibrations are r²SCAN+rVV10's harmonic ones, of the whole molecule and of the surface's light atoms that it engages. A small imaginary one counts as real, and any under 50 cm⁻¹ is raised to that. Estimated vibrations come from a rule of ours, which turns a gas's rigid motions into soft vibrations and is fitted to calculated ones, so their prefactors are only typical ones. On 919 calculated states, most of them outside that fit, it misses the free energy's thermal part by 12% on average (about 13-fold in a rate at 280 °C), and by far more with bulky ligands, so it's shifted to match a like calculated state where there is one. For a bulky precursor that is bonded or reacting on an insulator's layer, that shift instead comes from fits of ours to how tightly its structure is held, made on about 4,000 calculated states. With each face left out in turn, they miss those states' thermal part by 5% on average (about threefold in a rate at 250 °C). They're less sure in the most crowded states, and at a top that is no saddle. On a conductor's layer the same fits are used, and are less sure, since they were made on insulators. They're corrected there by half of their mean miss on the clean face, for that precursor or else for others. Every site is taken to cover 0.2 nm², to match the calculated one, to ignore its neighbours and to trap each molecule that strikes it while it's empty. Desorption follows from that by detailed balance. “At once” marks a constant over kT/h, about 10¹³ s⁻¹, where this theory fails and no spread is given. A reaction's rate is how fast an unreacted site is converted for good, if that were its only reaction. A product can fall back until its by-product leaves, or until a further step uses it up, which is assumed to take a second. Only the time that a site spends unreacted is counted, so a rate can exceed that step's. A layer's group that leaves as a molecule counts as lost only once it's in the gas. An H atom that splits off an arriving molecule on a metal is assumed not to return. The rate includes the wait for a molecule, so it can't exceed the collisions, and methods that all reach that limit may still differ on the barrier. Tunnelling, other conformers and a weakly bound molecule's free gliding are left out, so the spread isn't the whole error. These are single steps on an ideal face, and not rates of growth.", "celsius": [150, 250, 350], "pressures_Pa": {"precursor": 10, "inhibitor": 100, "co-reactant": 100}}, "surfaces": {"W(110)": {"is": "bare W(110)", "work_function_eV": {"r²SCAN+rVV10": 4.99}}, "SiOCH": {"is": "methylated amorphous SiO₂ (a model of SiOCH), with 2.8 Si–CH₃ and 1.4 OH per nm²", "note": "This is one patch of 1.5 nm² of one glass, whose sites differ from each other and from other patches'. It has strained small rings, and hollows about 5 Å deep. Its methyls are all on top, where a real low-k film also has them inside, and often pores.", "slab's_band_edges_from_the_vacuum_eV": {"r²SCAN+rVV10": {"highest_filled": -7.73, "lowest_empty": -1.43}, "HSE06-D3(BJ)": {"highest_filled": -8.57, "lowest_empty": -1.24}}}}, "precursor_on_the_clean_surfaces": {"W(110)": {"cell": "1.13 nm², 64 atoms before the gas, 3×3 k-points and 510 eV", "doubts": ["Some of these results are doubtful; see the notes after them."], "whole_molecule": {"held_by": "4 bonds between its Ru and the face's W and 10 bonds between its C and the face's W", "shortest_distances_Å": {"its Ru to the face's W": 2.47, "its C to the face's W": 2.15}, "its_most_stretched_bond": "Ru–C, by 53%", "bader_charge_of_the_bound_molecule_e": -2.19, "binding_energy_eV": {"r²SCAN+rVV10": -4.36, "rev-vdW-DF2": -3.82, "optB88-vdW": -3.54, "spread": "0.82 eV (19%)"}, "vibrations": "calculated"}, "fastest_reaction_by_r²SCAN+rVV10_at_250_C": {"equation": "Ru(EtCp)₂ → C₁₄H₁₇Ru* + H*, by C–H scission", "doubts": ["Some of these results are doubtful; see the notes after them."], "sort": "scission of one of its C–H bonds", "lengths_at_its_top_Å": {"C–H, parting": 1.49}, "bader_charge_of_the_gas's_atoms_at_its_end_e": -2.66, "vibrations": "calculated", "log10_prefactor_per_second_at_250_C": 13.3, "notes_on_the_results": {"doubts": ["On its path the molecule comes near its periodic image, so the values include that contact."]}}, "log10_rate_of_the_fastest_reaction_per_site_per_second": {"r²SCAN+rVV10": [4.2, 4.1, 4.1], "rev-vdW-DF2": [4.2, 4.1, 4.1], "optB88-vdW": [4.2, 4.1, 4.1], "spread": [0.0, 0.0, 0.0]}, "other_reactions": [{"equation": "Ru(EtCp)₂ → Ru(EtCp)* + EtCp*", "doubts": ["Some of these results are doubtful; see the notes after them."], "notes_on_the_results": {"doubts": ["At 250 °C its product mostly falls back.", "One of its bonds parts where no saddle was located, so its saddle is that of another stage.", "On its path the molecule comes near its periodic image, so the values include that contact."]}}], "notes_on_the_results": {"doubts": ["The bound molecule comes within 2.7 Å of its periodic image, so its energy includes that contact.", "The bound molecule has a bond far longer than in the gas (Ru–C, by 53%), so it's only loosely called whole. Its binding, and the barriers that count from it, are those of a molecule that has already opened or partly come apart."]}}, "SiOCH": {"cell": "1.45 nm², 109 atoms before the gas, 1×1 k-points and 540 eV", "whole_molecule": {"held_by": "no bond or hydrogen bond, going by distances", "shortest_distances_Å": {"its C to the face's H": 2.1}, "bader_charge_of_the_bound_molecule_e": 0.03, "binding_energy_eV": {"r²SCAN+rVV10": -0.84, "rev-vdW-DF2": -0.77, "optB88-vdW": -1.1, "HSE06-D3(BJ)": -0.97, "ωB97M-V": -0.9, "spread": "0.33 eV (39%)"}, "vibrations": "calculated", "desorption": {"log10_prefactor_per_second_at_250_C": 17.3, "log10_rate_constant_per_second": {"r²SCAN+rVV10": [8.6, 10.3, 11.4], "rev-vdW-DF2": [9.3, 10.9, 11.9], "optB88-vdW": [5.5, 7.8, 9.3], "HSE06-D3(BJ)": [7.0, 9.0, 10.3], "ωB97M-V": [7.8, 9.6, 10.8], "spread": [3.8, 3.1, 2.6]}}}, "fastest_reaction_by_r²SCAN+rVV10_at_250_C": {"equation": "O–H* + Ru(EtCp)₂ → O–Ru(EtCp)* + EtCpH", "doubts": ["Some of these results are doubtful; see the notes after them."], "sort": "exchange of its EtCp with the face's O–H", "lengths_at_its_top_Å": {"O–H, parting": 1.24, "H–C, forming": 1.35, "Ru–O, forming": 2.17}, "reaction_energy_with_the_by_product_in_the_gas_eV": {"r²SCAN+rVV10": 1.98, "rev-vdW-DF2": 1.89, "optB88-vdW": 1.57, "HSE06-D3(BJ)": 1.96, "ωB97M-V": 2.02, "spread": "0.45 eV (23%)"}, "desorption_barrier_of_the_by_product_eV": {"r²SCAN+rVV10": 1.73, "rev-vdW-DF2": 1.62, "optB88-vdW": 1.71, "HSE06-D3(BJ)": 1.57, "ωB97M-V": 1.57, "spread": "0.16 eV (9%)"}, "vibrations": "calculated", "log10_prefactor_per_second_at_250_C": 12.2, "notes_on_the_results": {"doubts": ["A stretch of its way has no located saddle, and a higher one may lie there."]}}, "log10_rate_of_the_fastest_reaction_per_site_per_second": {"r²SCAN+rVV10": [-18.6, -14.5, -11.5], "rev-vdW-DF2": [-17.8, -13.6, -10.9], "optB88-vdW": [-13.9, -10.6, -8.3], "HSE06-D3(BJ)": [-18.7, -14.3, -11.4], "ωB97M-V": [-19.5, -15.1, -12.5], "spread": [5.6, 4.5, 4.2]}}}, "inhibitor_on_the_clean_surfaces": {"W(110)": {"cell": "1.13 nm², 64 atoms before the gas, 3×3 k-points and 510 eV", "whole_molecule": {"held_by": "2 bonds between its N and the face's W", "shortest_distances_Å": {"its N to the face's W": 2.38}, "its_most_stretched_bond": "Si–N, by 5%", "bader_charge_of_the_bound_molecule_e": -0.11, "binding_energy_eV": {"r²SCAN+rVV10": -1.95, "rev-vdW-DF2": -1.6, "optB88-vdW": -1.61, "spread": "0.35 eV (18%)"}, "vibrations": "calculated", "desorption": {"log10_prefactor_per_second_at_250_C": 20.9, "log10_rate_constant_per_second": {"r²SCAN+rVV10": [-1.4, 2.9, 5.7], "rev-vdW-DF2": [2.7, 6.2, 8.5], "optB88-vdW": [2.5, 6.1, 8.4], "spread": [4.1, 3.3, 2.8]}}}, "fastest_reaction_by_r²SCAN+rVV10_at_250_C": {"equation": "SiMe₂(NMe₂)₂ → C₆H₁₇N₂Si* + H*, by C–H scission", "sort": "scission of one of its C–H bonds", "lengths_at_its_top_Å": {"C–H, parting": 1.41}, "bader_charge_of_the_gas's_atoms_at_its_end_e": -0.96, "barrier_eV": {"r²SCAN+rVV10": 0.21, "rev-vdW-DF2": 0.23, "optB88-vdW": 0.34, "spread": "0.13 eV (62%)"}, "top_eV": {"r²SCAN+rVV10": -1.74, "rev-vdW-DF2": -1.37, "optB88-vdW": -1.27, "spread": "0.47 eV (27%)"}, "vibrations": "calculated and estimated", "log10_prefactor_per_second_at_250_C": 12.4}, "log10_rate_of_the_fastest_reaction_per_site_per_second": {"r²SCAN+rVV10": [5.3, 5.3, 5.2], "rev-vdW-DF2": [5.3, 5.3, 5.2], "optB88-vdW": [5.3, 5.3, 5.2], "spread": [0.0, 0.0, 0.0]}, "other_reactions": [{"equation": "SiMe₂(NMe₂)₂ → SiMe₂(NMe₂)* + NMe₂*", "doubts": ["Some of these results are doubtful; see the notes after them."], "notes_on_the_results": {"doubts": ["On its path the molecule comes near its periodic image, so the values include that contact.", "Its reaction energy is that of a lower form of the product, to which no way was calculated."]}}]}, "SiOCH": {"cell": "1.45 nm², 109 atoms before the gas, 1×1 k-points and 540 eV", "whole_molecule": {"held_by": "1 hydrogen bond between its N and the face's H", "shortest_distances_Å": {"its N to the face's H": 1.6}, "bader_charge_of_the_bound_molecule_e": 0.1, "binding_energy_eV": {"r²SCAN+rVV10": -0.92, "rev-vdW-DF2": -0.86, "optB88-vdW": -1.1, "HSE06-D3(BJ)": -0.95, "ωB97M-V": -0.9, "spread": "0.24 eV (26%)"}, "vibrations": "calculated", "desorption": {"log10_prefactor_per_second_at_250_C": 18.3, "log10_rate_constant_per_second": {"r²SCAN+rVV10": [8.5, 10.4, 11.6], "rev-vdW-DF2": [9.1, 10.8, 12.0], "optB88-vdW": [6.3, 8.6, 10.1], "HSE06-D3(BJ)": [8.0, 10.0, 11.3], "ωB97M-V": [8.6, 10.5, 11.7], "spread": [2.8, 2.2, 1.9]}}}, "fastest_reaction_by_r²SCAN+rVV10_at_250_C": {"equation": "O–H* + SiMe₂(NMe₂)₂ → O–SiMe₂(NMe₂)* + HNMe₂", "sort": "exchange of its NMe₂ with the face's O–H", "lengths_at_its_top_Å": {"O–H, parting": 1.72, "H–N, forming": 1.04, "Si–O, forming": 2.26}, "barrier_eV": {"r²SCAN+rVV10": 0.56, "rev-vdW-DF2": 0.56, "optB88-vdW": 0.52, "HSE06-D3(BJ)": 0.6, "ωB97M-V": 0.48, "spread": "0.12 eV (21%)"}, "top_eV": {"r²SCAN+rVV10": -0.36, "rev-vdW-DF2": -0.31, "optB88-vdW": -0.58, "HSE06-D3(BJ)": -0.35, "ωB97M-V": -0.42, "spread": "0.27 eV (75%)"}, "reaction_energy_with_the_by_product_in_the_gas_eV": {"r²SCAN+rVV10": -1.1, "rev-vdW-DF2": -1.01, "optB88-vdW": -1.2, "HSE06-D3(BJ)": -1.18, "ωB97M-V": -1.14, "spread": "0.19 eV (17%)"}, "desorption_barrier_of_the_by_product_eV": {"r²SCAN+rVV10": 0.42, "rev-vdW-DF2": 0.39, "optB88-vdW": 0.57, "HSE06-D3(BJ)": 0.47, "ωB97M-V": 0.46, "spread": "0.18 eV (43%)"}, "vibrations": "calculated", "log10_prefactor_per_second_at_250_C": 11.1}, "log10_rate_of_the_fastest_reaction_per_site_per_second": {"r²SCAN+rVV10": [0.3, -0.2, -0.5], "rev-vdW-DF2": [-0.3, -0.6, -0.9], "optB88-vdW": [2.9, 2.0, 1.3], "HSE06-D3(BJ)": [0.3, -0.2, -0.5], "ωB97M-V": [1.1, 0.5, 0.1], "spread": [3.2, 2.6, 2.2]}}}, "inhibitor_layers": {"W(110)": {"form": "a layer of SiC₄H₁₂N and C₂H₆N from SiMe₂(NMe₂)₂, held by Si–W and N–W bonds (SiMe₂(NMe₂)₂ → SiC₄H₁₂N* + C₂H₆N*)", "molecules_in_the_cell": 2, "molecules_per_nm2": 1.3, "height_Å": 4.6, "bonds_to_the_face_of_its_largest_fragment": {"Si–W": {"for_each_molecule": 2.0, "mean_Å": 2.73}, "N–W": {"for_each_molecule": 1.0, "mean_Å": 2.28}}, "share_of_the_face_hidden_from_above": 0.83, "widest_opening_from_above_Å": 2.0, "widest_opening_with_one_missing_Å": 6.2, "energy_of_adding_the_first_eV": {"r²SCAN+rVV10": -3.34, "rev-vdW-DF2": -3.0, "optB88-vdW": -2.93, "spread": "0.41 eV (12%)"}, "loss_by_heat": {"equation": "C₄H₁₂NSi* → CH₃* + C₃H₉NSi*", "doubts": ["Only the scission of one of each molecule's Si–C bonds was searched. Its other bonds may part far sooner.", "Some of these results are doubtful; see the notes after them."], "top_eV": {"r²SCAN+rVV10": 0.74, "rev-vdW-DF2": 0.73, "optB88-vdW": 0.76, "spread": "0.03 eV (4%)"}, "reaction_energy_eV": {"r²SCAN+rVV10": 0.48, "rev-vdW-DF2": 0.46, "optB88-vdW": 0.49, "spread": "0.03 eV (6%)"}, "vibrations": "calculated and estimated", "log10_rate_of_crossing_its_top_per_molecule_per_second": {"r²SCAN+rVV10": [4.2, 5.9, 7.0], "rev-vdW-DF2": [4.4, 6.0, 7.1], "optB88-vdW": [4.0, 5.7, 6.9], "spread": [0.4, 0.3, 0.2]}, "notes_on_the_results": {"doubts": ["By r²SCAN+rVV10 at 250 °C its product mostly falls back, so its rate of crossing is an upper limit on its decomposing by this path.", "In C₄H₁₂NSi* → CH₃* + C₃H₉NSi* nothing was followed to the gas. Its products lie where the path ended, which may be far above their lowest places. So the molecule may decompose nearly as fast as it crosses that top."]}}}, "SiOCH": {"form": "a layer of SiC₄H₁₂N from SiMe₂(NMe₂)₂, held by Si–O bonds, in place of some of the face's H (SiMe₂(NMe₂)₂ + H* → SiC₄H₁₂N* + C₂H₇N)", "doubts": ["Some of these results are doubtful; see the notes after them."], "molecules_in_the_cell": 1, "molecules_per_nm2": 0.7, "height_Å": 3.2, "bonds_to_the_face": {"Si–O": {"for_each_molecule": 1.0, "mean_Å": 1.64}}, "share_of_the_face_hidden_from_above": 0.26, "widest_opening_from_above_Å": 9.1, "face's_protons_left_in_the_cell": {"O–H": 1}, "energy_of_adding_the_first_eV": {"r²SCAN+rVV10": -1.12, "rev-vdW-DF2": -1.04, "optB88-vdW": -1.25, "HSE06-D3(BJ)": -1.21, "ωB97M-V": -1.17, "spread": "0.21 eV (19%)"}, "loss_by_H₂": {"equation": "C₄H₁₂NSi* + H₂ → C₄H₁₃NSi + H*", "top_eV": {"r²SCAN+rVV10": 2.5, "rev-vdW-DF2": 2.39, "optB88-vdW": 2.48, "HSE06-D3(BJ)": 2.52, "ωB97M-V": 2.64, "spread": "0.25 eV (10%)"}, "reaction_energy_with_the_by_product_in_the_gas_eV": {"r²SCAN+rVV10": 1.63, "rev-vdW-DF2": 1.53, "optB88-vdW": 1.8, "HSE06-D3(BJ)": 1.63, "ωB97M-V": 1.66, "spread": "0.27 eV (17%)"}, "vibrations": "calculated", "log10_rate_per_molecule_per_second": {"r²SCAN+rVV10": [-27.3, -21.5, -17.5], "rev-vdW-DF2": [-25.9, -20.4, -16.6], "optB88-vdW": [-27.0, -21.2, -17.3], "HSE06-D3(BJ)": [-27.5, -21.6, -17.6], "ωB97M-V": [-28.9, -22.8, -18.6], "spread": [3.0, 2.4, 2.0]}}, "notes_on_the_results": {"doubts": ["The layer that we call full hides 26% of the face, not counting the face's own groups, and has an opening 9.1 Å wide. One more molecule can be added, and only our criterion on its energy stops the layer there."]}}}, "precursor_on_a_full_layer": {"W(110)": {"note": "These take the layer as given, though r²SCAN+rVV10 doesn't show it to stay at 150 or 250 or 350 °C.", "cell": "1.48 nm², with 138 atoms in the slab and its layer, 2×2 k-points and a cutoff of 510 eV", "whole_molecule": {"held_by": "no bond or hydrogen bond, going by distances", "shortest_distances_Å": {"its H to an inhibitor's H": 2.09}, "height_of_its_Ru_above_the_undisturbed_layer's_highest_heavy_atom_Å": 2.7, "bader_charge_of_the_bound_molecule_e": -0.01, "binding_energy_eV": {"r²SCAN+rVV10": -0.77, "rev-vdW-DF2": -0.63, "optB88-vdW": -0.9, "spread": "0.27 eV (35%)"}, "vibrations": "estimated", "desorption": {"log10_prefactor_per_second_at_250_C": 18.2, "log10_rate_constant_per_second": {"r²SCAN+rVV10": [10.4, 12.0, 13.0], "rev-vdW-DF2": [12.1, "at once", "at once"], "optB88-vdW": [8.8, 10.6, 11.8], "spread": [3.3, null, null]}}}, "fastest_reaction_by_r²SCAN+rVV10_at_250_C": {"equation": "Ru(EtCp)₂ → C₁₄H₁₇Ru* + H*, by C–H scission", "doubts": ["Some of these results are doubtful; see the notes after them."], "sort": "scission of one of its C–H bonds", "lengths_at_its_top_Å": {"C–H, parting": 1.43}, "barrier_eV": {"r²SCAN+rVV10": 1.42, "rev-vdW-DF2": 1.53, "optB88-vdW": 1.62, "spread": "0.20 eV (14%)"}, "reaction_energy_eV": {"r²SCAN+rVV10": -0.47, "rev-vdW-DF2": -0.03, "optB88-vdW": -0.15, "spread": "0.44 eV (94%)"}, "vibrations": "estimated", "log10_prefactor_per_second_at_250_C": 12.9, "notes_on_the_results": {"doubts": ["By r²SCAN+rVV10 at 250 °C its H could return within a second, so its rate holds only if that H is carried off.", "Its saddle wasn't followed down to the reactants and the products.", "The search moved inhibitors by up to 2.6 Å across the face, and the energies include that. No barrier to those moves was calculated, so the layer may block more than this shows."]}}, "log10_rate_of_the_fastest_reaction_per_site_per_second": {"r²SCAN+rVV10": [-7.2, -6.1, -5.4], "rev-vdW-DF2": [-10.1, -8.4, -7.3], "optB88-vdW": [-7.9, -6.7, -5.8], "spread": [2.9, 2.3, 1.9]}}, "SiOCH": {"cell": "1.45 nm², with 126 atoms in the slab and its layer, 1×1 k-points and a cutoff of 540 eV", "whole_molecule": {"held_by": "no bond or hydrogen bond, going by distances", "shortest_distances_Å": {"its H to the face's O": 2.52}, "height_of_its_Ru_above_the_undisturbed_layer's_highest_heavy_atom_Å": 0.2, "bader_charge_of_the_bound_molecule_e": 0.01, "binding_energy_eV": {"r²SCAN+rVV10": -0.76, "rev-vdW-DF2": -0.7, "optB88-vdW": -1.03, "HSE06-D3(BJ)": -0.87, "ωB97M-V": -0.88, "spread": "0.33 eV (43%)"}, "vibrations": "estimated", "desorption": {"log10_prefactor_per_second_at_250_C": 18.2, "log10_rate_constant_per_second": {"r²SCAN+rVV10": [10.5, 12.0, 13.0], "rev-vdW-DF2": [11.2, 12.6, "at once"], "optB88-vdW": [7.3, 9.4, 10.8], "HSE06-D3(BJ)": [9.2, 11.0, 12.1], "ωB97M-V": [9.1, 10.9, 12.0], "spread": [3.9, 3.2, null]}}}, "fastest_reaction_by_r²SCAN+rVV10_at_250_C": {"equation": "O–H* + Ru(EtCp)₂ → O–Ru(EtCp)* + EtCpH", "doubts": ["Some of these results are doubtful; see the notes after them."], "sort": "exchange of its EtCp with the face's O–H", "lengths_at_its_top_Å": {"O–H, parting": 1.25, "H–C, forming": 1.35, "Ru–O, forming": 2.15}, "barrier_eV": {"r²SCAN+rVV10": 2.47, "rev-vdW-DF2": 2.41, "optB88-vdW": 2.28, "HSE06-D3(BJ)": 2.67, "ωB97M-V": 2.81, "spread": "0.53 eV (21%)"}, "reaction_energy_with_the_by_product_in_the_gas_eV": {"r²SCAN+rVV10": 2.4, "rev-vdW-DF2": 2.39, "optB88-vdW": 2.01, "HSE06-D3(BJ)": 2.4, "ωB97M-V": 2.39, "spread": "0.39 eV (16%)"}, "desorption_barrier_of_the_by_product_eV": {"r²SCAN+rVV10": 1.46, "rev-vdW-DF2": 1.44, "optB88-vdW": 1.54, "HSE06-D3(BJ)": 1.3, "ωB97M-V": 1.3, "spread": "0.24 eV (16%)"}, "vibrations": "estimated", "log10_prefactor_per_second_at_250_C": 13.1, "notes_on_the_results": {"doubts": ["Its saddle wasn't followed down to the reactants and the products."]}}, "log10_rate_of_the_fastest_reaction_per_site_per_second": {"r²SCAN+rVV10": [-23.9, -18.6, -15.1], "rev-vdW-DF2": [-23.9, -18.5, -15.1], "optB88-vdW": [-19.3, -14.8, -11.8], "HSE06-D3(BJ)": [-23.9, -18.7, -15.6], "ωB97M-V": [-24.1, -19.5, -16.5], "spread": [4.8, 4.7, 4.7]}}}, "precursor_on_a_layer_with_one_molecule_missing": {"W(110)": {"note": "These take the layer as given, though r²SCAN+rVV10 doesn't show it to stay at 150 or 250 or 350 °C.", "cell": "1.48 nm², with 111 atoms in the slab and its layer, 2×2 k-points and a cutoff of 510 eV", "not_searched": ["No further reaction was searched, since in the learned potential the precursor reacts freely with the face itself."], "whole_molecule": {"held_by": "bonding of its Ru to the face's W, bonding of its C to the face's W and bonding of its H to the face's W", "shortest_distances_Å": {"its C to the face's W": 2.19}, "height_of_its_Ru_above_the_undisturbed_layer's_highest_heavy_atom_Å": -1.7, "bader_charge_of_the_bound_molecule_e": -2.25, "binding_energy_eV": {"r²SCAN+rVV10": -3.27, "rev-vdW-DF2": -2.83, "optB88-vdW": -2.76, "spread": "0.51 eV (16%)"}, "vibrations": "estimated", "desorption": {"log10_prefactor_per_second_at_250_C": 18.7, "log10_rate_constant_per_second": {"r²SCAN+rVV10": [-20.7, -13.2, -8.1], "rev-vdW-DF2": [-15.5, -9.0, -4.5], "optB88-vdW": [-14.7, -8.3, -4.0], "spread": [6.0, 4.9, 4.1]}}}, "fastest_reaction_by_r²SCAN+rVV10_at_250_C": {"equation": "Ru(EtCp)₂ → C₁₄H₁₇Ru* + H*, by C–H scission", "sort": "scission of one of its C–H bonds", "lengths_at_its_top_Å": {"C–H, parting": 1.52}, "barrier_eV": {"r²SCAN+rVV10": 0.56, "rev-vdW-DF2": 0.6, "optB88-vdW": 0.67, "spread": "0.11 eV (20%)"}, "top_eV": {"r²SCAN+rVV10": -2.71, "rev-vdW-DF2": -2.23, "optB88-vdW": -2.09, "spread": "0.62 eV (23%)"}, "reaction_energy_eV": {"r²SCAN+rVV10": -3.7, "rev-vdW-DF2": -3.16, "optB88-vdW": -2.98, "spread": "0.72 eV (19%)"}, "vibrations": "estimated", "log10_prefactor_per_second_at_250_C": 12.9}, "log10_rate_of_the_fastest_reaction_per_site_per_second": {"r²SCAN+rVV10": [4.2, 4.1, 4.1], "rev-vdW-DF2": [4.2, 4.1, 4.1], "optB88-vdW": [4.2, 4.1, 4.1], "spread": [0.0, 0.0, 0.0]}}, "SiOCH": "The cell holds one molecule, so this is the clean surface."}, "comparison": {"about": "These are calculated steps on ideal slabs, and no forecast of whether or where a film grows, even where the methods agree. A rule that we built on such steps called 22 of 50 published cases of selective deposition rightly (44%), where always saying “no selectivity” gets 25. What follows comes from the same states as the rates above. The precursor's uptake is how often an empty site gains it for at least a second. Where the bound molecule stays that long, every collision is assumed to count, less any that a calculated saddle before that state turns back. Otherwise it's the collisions times the chance of its likeliest reaction that leaves its central atom there. It has a range where a product can fall back or carry that atom off, or where the whole molecule, if it ignored its neighbours, would fill most sites but leaves within a second, as the further step that uses that state up takes a second or no time. Where r²SCAN+rVV10 has a by-product leave within that second, its calculated exit is the further step, and gives no range. By our own criterion the inhibitor stays where a lone molecule takes the layer's form within 100 s at 100 Pa, and then can't return to the gas within a second. A form that loses an H to a metal, or an acidic one to a bare metallic nitride's N or a metal's adsorbed O (whose hop to the metal is assumed), stays instead unless it's over 0.2 eV uphill in free energy, with that H adsorbed or gone as H₂ at 0.1 Pa, and always where we lack the H's energy. The layer is then taken to be complete, unless heat removes one of its molecules, or takes one over the top of a scission on a metal (other than a β hydrogen's), within a second, which may only thin it, and the precursor then has no rate. Nor has it where a form that wouldn't last crosses such a top, or loses one of two fragments other than H, sooner than it returns to the gas. Otherwise, where no form stays the surface is taken to be clean, though a few molecules may still break there, and where only another form does, whose layer wasn't calculated, the precursor has no rate. A layer is full by our own cut-off on what a further molecule gains, and a missing molecule's site is as it was before the inhibitor came. Further bonds, cross-links and reactions of a molecule's leftover ligands are left out, and only a few sorts of loss were searched. A form that has given off a by-product is assumed not to return, though on a hydroxylated oxide it might, by taking a neighbouring OH's proton.", "the_inhibitor's_fate": {"W(110)": {"note": "These leave out a possible way of decomposing, which wasn't searched.", "r²SCAN+rVV10": ["thins or decomposes", "thins or decomposes", "thins or decomposes"], "rev-vdW-DF2": ["thins or decomposes", "thins or decomposes", "thins or decomposes"], "optB88-vdW": ["thins or decomposes", "thins or decomposes", "thins or decomposes"]}, "SiOCH": {"note": "These leave out its decomposition, which has no calculated rate.", "r²SCAN+rVV10": ["stays", "stays", "stays"], "rev-vdW-DF2": ["stays", "stays", "stays"], "optB88-vdW": ["stays", "stays", "stays"], "HSE06-D3(BJ)": ["stays", "stays", "stays"], "ωB97M-V": ["stays", "stays", "stays"]}}, "log10_of_the_precursor's_uptake_on_W(110)_over_that_on_SiOCH": {"without the inhibitor": {"r²SCAN+rVV10": ["18.8 to 22.8", 18.6, 15.6], "rev-vdW-DF2": ["19.1 to 22.0", 17.8, 15.0], "optB88-vdW": ["14.4 to 18.1", 14.7, 12.4], "spread": [4.7, 3.9, 3.2]}}, "at_250_C": {"the inhibitor": "By r²SCAN+rVV10, on W(110) the inhibitor thins or decomposes, and on SiOCH it stays. On W(110) heat breaks up a better-held molecule of the layer in very roughly 10^-6 s (C₄H₁₂NSi* → CH₃* + C₃H₉NSi*, +0.5 eV), though its fragments may rejoin. What that leaves can differ from the calculated gap. On SiOCH one more molecule would still lower the free energy, by about 0.5 eV, so a real layer may be denser, and may block better. On SiOCH the layer that we call full hides only 26% of the face, not counting any groups of the face's own. On SiOCH each of its molecules keeps a reactive group on its Si, whose further reactions are left out. On SiOCH no rate is given for the layer's loss by heat.", "without the inhibitor": "By r²SCAN+rVV10, on W(110) the precursor binds by 4.4 eV and stays, and is assumed to be taken up at every collision, which is an upper limit, as any barrier on its way in is left out. On W(110) its bound state already has a bond far longer than in the gas, and so is partly reacted. On SiOCH the precursor is taken up by reacting (O–H* + Ru(EtCp)₂ → O–Ru(EtCp)* + EtCpH), at under 10^-10 s⁻¹. On SiOCH part of that reaction's way has no calculated top, so the rate may be too high. Its calculated uptake is at least tenfold faster on W(110) by all 3 methods."}}}